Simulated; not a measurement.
{"material": "amorphous SiO₂/largely crystalline HfO₂ with an oxide layer of 50% P and 50% Tc", "family": "dipole layers between amorphous silica and largely crystalline hafnia", "design": {"dopant": "P", "codopant": "Tc", "share": 50}, "added_cations_1e14_per_cm2": {"P": 3.63, "Tc": 3.63}, "method": "Learned potentials made this structure. NEP89 quenched the two films, and PET-MAD relaxed them, and then, with every mass set to 25 u, melted the middle of the stack at 5000 K, held it at 3200 K for 4.5 ps, cooled it to 1400 K in 9 ps and then to 100 K, and relaxed it. r²SCAN at 500 eV (PAW, Γ point, dipole correction) then relaxed it for up to 12 steps, towards 0.12 eV/Å. Atoms tagged 0 stayed where the potentials put them, and those tagged 2 moved as one body. The undoped stacks' and crystalline oxides' values were calculated beforehand in the DFT code, with the same PAW files. A threshold shift is the vacuum step of a blank, which is the same stack with a layer of HfO₂, less this stack's. In trials with P alone, no chain of bonds joined the silica to the hafnia in 3 of 16 cells. The shift of such a cell is that of two separate faces with the oxide between them, and not of a bonded gate stack. In trials with Tc alone, no chain of bonds joined the silica to the hafnia in 8 of 11 cells. The shift of such a cell is that of two separate faces with the oxide between them, and not of a bonded gate stack.", "check_against_measurements": "This method missed its check: for six elements, differences between mean shifts were 0.32 V off, where 0.25 was allowed and predicting no change gives 0.44. That supports a large change's direction, and not its size. The other quantities are unchecked. No measured shift was compared for P. No measured shift was compared for Tc.", "limits": "There is no silicon channel, gate metal or fixed charge, and the layer was put at the interface by hand. The potentials have no explicit long-range electrostatics. PET-MAD's energies favour large dipoles more than r²SCAN's do, so it probably exaggerates differences between layers. The slab's free faces can set its gap. The melt's height is fixed by an assumed volume for each oxide, which the added thickness mostly repeats.", "note": "This is one small glass. Its step scatters from glass to glass by 0.6 to 1.2 V, depending on the layer, so only the mean of many is a prediction. A state's shares are as the DFT code divides it among the atoms, and another division would give other shares.", "zero_of_the_shifts": "The blank only adds HfO₂ to HfO₂, which should shift nothing, yet its vacuum step lies 0.26 ± 0.05 V from that of the stack with no layer, for an unknown cause. So the zero of these shifts is unsure by about that much, and those from the blank were mostly more negative than the measured ones.", "left_out_of_the_mean_because": "the gap was under 0.2 eV", "r2SCAN": {"vacuum_step_hafnia_less_silica_eV": -0.421, "slab_gap_eV": 0.125, "highest_filled_state_shares": {"O": 0.93, "Si": 0.0, "Hf": 0.06, "Tc": 0.0, "P": 0.0}, "lowest_empty_state_shares": {"O": 0.51, "Si": 0.01, "Hf": 0.01, "Tc": 0.47, "P": 0.0}, "threshold_shift_V": -1.403, "largest_force_left_eV_per_angstrom": 0.662, "dopants": {"P": {"effective_coordination_number": 3.81, "oxygen_bond_angstrom": 1.538, "share_of_its_oxygens_on_Si": 0.2, "share_of_its_oxygens_on_Hf": 0.53}, "Tc": {"effective_coordination_number": 4.12, "oxygen_bond_angstrom": 1.741, "share_of_its_oxygens_on_Si": 0.11, "share_of_its_oxygens_on_Hf": 0.61}}, "Si_O_Si_bridges": 45, "oxygens_on_one_Si": 6, "O_O_bonds": 0}, "structure_from_the_learned_potentials": {"cell_angstrom": [10.5, 10.5, 31.0], "elements": "O Si O O O O O O Si Si O O O Si O O O Si O O Si O O O Si Si O Si Si Si Si O O O O O O Si Si O Si O Si O O O O O Si Si O O O Si O O O Si O O Si O Si O O Si Si O O O O O Hf O O O Hf O O O O O O O O O Hf O Hf O O O O O O O Hf O O O O O Hf O Hf O O O Hf O Hf Hf Hf O O O Hf O Hf Hf O O O Hf Hf O Hf O Hf O O Hf O O O Hf O Hf Hf Hf O Hf O O Tc O O O O P O Tc O O Tc P O O O O O O O O O O Tc O O O O O P O P O", "tags": "11000011000111110101000110110001100010001001010111000100100101010110100021211122221122221212212211122111121222221212111121122122212211111212211111111111111111111111111111111111", "positions_angstrom": [[1.478, 4.763, 10.426], [0.664, 1.348, 9.232], [7.84, 9.416, 5.609], [8.157, 5.403, 7.398], [1.144, 0.239, 5.856], [3.814, 4.537, 5.596], [7.686, 7.325, 10.862], [6.71, 1.058, 9.724], [5.002, 1.686, 6.131], [2.759, 5.348, 6.559], [5.724, 2.92, 5.386], [6.439, 4.844, 12.232], [4.38, 10.408, 9.448], [4.534, 10.065, 11.028], [10.167, 4.287, 12.192], [5.81, 7.602, 12.79], [7.448, 3.324, 8.907], [10.48, 4.127, 10.601], [1.737, 1.59, 7.978], [3.939, 0.867, 11.779], [8.158, 5.497, 5.771], [0.932, 2.723, 5.658], [3.029, 6.828, 5.978], [9.384, 4.959, 9.742], [9.157, 7.877, 11.417], [9.995, 9.21, 8.661], [9.933, 8.563, 10.158], [2.406, 4.521, 11.738], [6.322, 9.556, 6.175], [4.019, 7.942, 6.593], [8.679, 4.283, 8.449], [5.467, 5.805, 9.874], [10.084, 6.874, 12.288], [1.177, 5.092, 6.458], [6.14, 9.698, 7.793], [0.122, 8.522, 5.613], [2.393, 2.934, 11.994], [4.744, 5.787, 8.455], [5.435, 4.437, 5.84], [9.903, 0.354, 8.711], [0.128, 5.571, 13.127], [5.652, 0.36, 5.515], [0.051, 3.935, 6.236], [5.829, 2.934, 13.771], [9.838, 3.474, 7.63], [5.348, 3.271, 10.428], [8.956, 8.503, 7.649], [1.63, 0.796, 10.439], [2.378, 1.337, 11.781], [6.813, 2.582, 10.219], [4.578, 7.365, 8.03], [5.369, 8.294, 5.761], [9.338, 4.465, 5.282], [6.901, 8.376, 11.875], [8.583, 6.984, 5.371], [2.973, 9.179, 6.502], [10.464, 2.612, 10.008], [1.333, 9.26, 6.46], [5.412, 1.902, 7.677], [3.881, 5.087, 11.691], [9.041, 8.372, 6.027], [6.074, 9.643, 11.285], [1.845, 1.586, 6.358], [8.359, 8.921, 12.444], [5.596, 4.886, 7.402], [5.306, 4.756, 11.085], [5.652, 0.526, 8.624], [3.397, 1.702, 5.949], [1.593, 0.704, 13.05], [3.217, 5.222, 8.142], [0.969, 8.95, 8.016], [6.674, 5.241, 5.141], [6.235, 7.711, 25.432], [8.16, 3.962, 13.876], [10.192, 5.973, 25.806], [6.361, 10.213, 20.987], [5.611, 7.448, 21.701], [8.978, 9.544, 22.276], [2.133, 9.469, 25.853], [4.938, 9.46, 25.802], [2.452, 4.214, 24.029], [10.232, 4.225, 23.842], [2.146, 7.902, 19.434], [2.651, 6.964, 16.758], [2.134, 5.963, 25.847], [7.708, 0.715, 24.041], [6.234, 0.712, 25.429], [7.38, 9.465, 25.859], [4.251, 4.145, 21.495], [10.239, 0.716, 23.846], [0.406, 2.24, 21.033], [10.184, 2.476, 25.796], [2.458, 0.714, 24.038], [3.718, 8.834, 11.794], [4.989, 7.706, 23.844], [7.71, 7.719, 24.048], [4.623, 2.607, 15.451], [8.87, 5.741, 22.216], [9.094, 0.716, 20.27], [4.981, 4.211, 23.836], [2.128, 2.468, 25.848], [8.802, 2.689, 22.293], [2.508, 7.802, 21.334], [1.033, 9.069, 21.969], [0.021, 0.256, 21.736], [10.24, 7.73, 23.853], [3.588, 2.38, 22.29], [7.704, 4.22, 24.036], [3.572, 5.963, 24.319], [7.375, 2.465, 25.847], [8.822, 5.969, 24.332], [0.984, 4.217, 25.426], [0.562, 4.427, 21.728], [4.987, 0.707, 23.841], [4.512, 7.732, 20.131], [4.937, 5.956, 25.798], [7.507, 4.056, 21.669], [4.644, 3.734, 19.46], [9.663, 7.642, 21.66], [3.606, 8.083, 18.169], [4.933, 2.464, 25.795], [3.767, 2.221, 17.493], [7.459, 6.21, 16.172], [0.99, 7.719, 25.436], [0.985, 0.718, 25.43], [7.382, 5.297, 18.793], [3.574, 9.464, 24.324], [7.38, 5.962, 25.857], [8.818, 2.469, 24.322], [5.965, 2.725, 21.71], [10.19, 9.477, 25.817], [3.568, 2.465, 24.318], [3.849, 9.386, 22.184], [0.879, 6.447, 21.606], [1.188, 0.026, 19.905], [2.314, 5.796, 15.229], [3.314, 4.141, 15.312], [6.23, 4.213, 25.424], [7.885, 9.446, 19.854], [8.826, 9.469, 24.336], [2.459, 7.716, 24.041], [4.934, 0.81, 21.712], [2.322, 4.265, 21.021], [9.666, 8.562, 19.948], [6.876, 6.498, 17.715], [1.523, 2.142, 18.372], [5.127, 6.686, 17.667], [3.751, 6.932, 14.235], [1.116, 0.358, 15.527], [2.136, 0.305, 14.493], [5.888, 0.996, 16.275], [9.409, 2.495, 19.754], [6.004, 5.457, 21.55], [3.405, 1.182, 14.712], [4.263, 8.449, 13.564], [7.04, 3.582, 13.03], [7.475, 0.023, 18.092], [1.804, 5.452, 12.933], [0.296, 5.712, 14.727], [5.622, 3.65, 17.073], [7.465, 2.663, 11.736], [9.877, 4.26, 20.127], [2.658, 9.325, 14.191], [7.46, 7.783, 21.086], [7.743, 3.02, 19.857], [5.802, 1.642, 18.692], [2.334, 0.776, 18.872], [7.512, 7.998, 18.297], [3.683, 6.202, 22.197], [5.211, 9.467, 14.46], [5.129, 9.705, 17.943], [3.67, 0.939, 20.018], [4.941, 2.909, 18.226], [2.628, 10.027, 17.704], [6.062, 0.385, 17.652], [9.605, 2.324, 18.135]]}, "structure_after_r2SCAN": {"cell_angstrom": [10.5, 10.5, 31.0], "elements": "O Si O O O O O O Si Si O O O Si O O O Si O O Si O O O Si Si O Si Si Si Si O O O O O O Si Si O Si O Si O O O O O Si Si O O O Si O O O Si O O Si O Si O O Si Si O O O O O Hf O O O Hf O O O O O O O O O Hf O Hf O O O O O O O Hf O O O O O Hf O Hf O O O Hf O Hf Hf Hf O O O Hf O Hf Hf O O O Hf Hf O Hf O Hf O O Hf O O O Hf O Hf Hf Hf O Hf O O Tc O O O O P O Tc O O Tc P O O O O O O O O O O Tc O O O O O P O P O", "tags": "11000011000111110101000110110001100010001001010111000100100101010110100021211122221122221212212211122111121222221212111121122122212211111212211111111111111111111111111111111111", "positions_angstrom": [[1.446, 4.662, 10.37], [0.647, 1.337, 9.193], [7.84, 9.416, 5.609], [8.157, 5.403, 7.398], [1.144, 0.239, 5.856], [3.814, 4.537, 5.596], [7.573, 7.424, 10.778], [6.746, 1.027, 9.693], [5.002, 1.686, 6.131], [2.759, 5.348, 6.559], [5.724, 2.92, 5.386], [6.367, 4.776, 12.229], [4.388, 10.416, 9.457], [4.472, 10.04, 11.034], [10.061, 4.168, 12.113], [5.749, 7.621, 12.751], [7.448, 3.324, 8.907], [10.439, 4.067, 10.544], [1.737, 1.59, 7.978], [3.834, 0.814, 11.797], [8.158, 5.497, 5.771], [0.932, 2.723, 5.658], [3.029, 6.828, 5.978], [9.38, 4.972, 9.721], [9.07, 7.866, 11.363], [9.995, 9.21, 8.661], [9.903, 8.563, 10.154], [2.319, 4.438, 11.717], [6.322, 9.556, 6.175], [4.019, 7.942, 6.593], [8.679, 4.283, 8.449], [5.395, 5.766, 9.906], [9.919, 6.766, 12.182], [1.177, 5.092, 6.458], [6.14, 9.698, 7.793], [0.122, 8.522, 5.613], [2.254, 2.86, 12.028], [4.744, 5.787, 8.455], [5.435, 4.437, 5.84], [9.903, 0.354, 8.711], [-0.06, 5.469, 13.026], [5.652, 0.36, 5.515], [0.051, 3.935, 6.236], [5.762, 2.802, 13.683], [9.838, 3.474, 7.63], [5.322, 3.206, 10.392], [8.956, 8.503, 7.649], [1.616, 0.761, 10.362], [2.28, 1.278, 11.741], [6.808, 2.551, 10.194], [4.578, 7.365, 8.03], [5.369, 8.294, 5.761], [9.338, 4.465, 5.282], [6.855, 8.438, 11.87], [8.583, 6.984, 5.371], [2.973, 9.179, 6.502], [10.401, 2.563, 9.966], [1.333, 9.26, 6.46], [5.412, 1.902, 7.677], [3.809, 4.958, 11.704], [9.041, 8.372, 6.027], [6.023, 9.741, 11.398], [1.845, 1.586, 6.358], [8.33, 8.887, 12.451], [5.596, 4.886, 7.402], [5.239, 4.675, 11.079], [5.653, 0.523, 8.619], [3.397, 1.702, 5.949], [1.393, 0.544, 12.887], [3.217, 5.222, 8.142], [0.969, 8.95, 8.016], [6.674, 5.241, 5.141], [5.497, 7.368, 25.124], [8.08, 3.889, 13.864], [9.453, 5.629, 25.498], [5.67, 9.796, 20.783], [4.99, 7.167, 21.488], [8.29, 9.201, 21.96], [1.395, 9.126, 25.545], [4.2, 9.117, 25.494], [1.713, 3.87, 23.721], [9.494, 3.881, 23.534], [1.634, 7.666, 19.172], [2.333, 6.716, 16.544], [1.396, 5.62, 25.539], [6.969, 0.371, 23.733], [5.495, 0.368, 25.121], [6.641, 9.122, 25.551], [3.583, 3.831, 21.27], [9.5, 0.372, 23.538], [-0.201, 1.883, 20.83], [9.445, 2.133, 25.488], [1.719, 0.37, 23.73], [3.702, 8.739, 11.688], [4.25, 7.362, 23.536], [6.972, 7.375, 23.74], [4.435, 2.431, 15.292], [8.217, 5.372, 21.895], [8.429, 0.387, 20.093], [4.243, 3.867, 23.528], [1.389, 2.124, 25.54], [8.098, 2.459, 21.913], [1.837, 7.459, 21.084], [0.38, 8.737, 21.697], [-0.622, -0.087, 21.485], [9.502, 7.386, 23.545], [2.904, 2.034, 21.987], [6.966, 3.876, 23.728], [2.834, 5.619, 24.011], [6.636, 2.122, 25.539], [8.084, 5.625, 24.024], [0.246, 3.874, 25.118], [-0.099, 4.057, 21.464], [4.249, 0.364, 23.533], [4.032, 7.33, 19.826], [4.198, 5.613, 25.49], [6.83, 3.814, 21.192], [4.062, 3.463, 19.22], [9.012, 7.264, 21.383], [3.188, 7.789, 18.011], [4.194, 2.12, 25.487], [3.329, 2.128, 17.116], [7.238, 5.48, 16.45], [0.251, 7.375, 25.128], [0.246, 0.374, 25.122], [6.748, 5.061, 19.2], [2.835, 9.121, 24.016], [6.641, 5.618, 25.549], [8.079, 2.126, 24.014], [5.298, 2.415, 21.365], [9.451, 9.133, 25.509], [2.83, 2.121, 24.01], [3.168, 9.005, 21.876], [0.217, 6.094, 21.3], [0.396, -0.341, 19.52], [2.064, 5.547, 15.067], [3.162, 3.966, 15.022], [5.491, 3.869, 25.116], [7.286, 9.116, 19.713], [8.088, 9.125, 24.028], [1.72, 7.373, 23.733], [4.299, 0.525, 21.428], [1.66, 3.926, 20.747], [9.046, 8.194, 19.681], [6.425, 6.017, 17.792], [1.07, 1.732, 17.921], [4.735, 6.258, 17.425], [3.584, 6.719, 14.087], [0.843, -0.03, 15.268], [1.926, 0.116, 14.309], [5.49, 0.737, 16.105], [8.788, 2.143, 19.529], [5.32, 5.164, 21.468], [3.136, 1.016, 14.568], [4.129, 8.243, 13.51], [6.973, 3.495, 13.009], [6.934, -0.284, 17.953], [1.639, 5.42, 12.828], [0.054, 5.521, 14.614], [5.366, 3.358, 17.005], [7.446, 2.625, 11.705], [9.316, 3.892, 19.773], [2.55, 9.169, 13.953], [6.841, 7.414, 20.85], [7.123, 2.635, 19.421], [5.133, 1.275, 18.524], [1.665, 0.339, 18.606], [6.982, 7.612, 18.115], [2.972, 5.871, 21.904], [4.99, 9.069, 14.658], [4.622, 9.384, 17.658], [2.977, 0.559, 19.753], [4.448, 2.645, 18.018], [2.125, 9.643, 17.442], [5.55, 0.084, 17.474], [9.148, 1.812, 17.948]]}, "run_times": ["melt and quench of 2 cells with the learned potential PET-MAD, 64 runs (176 atoms): 3,109 to 8,227 s each on 4 vCPUs (AMD EPYC, Intel Xeon).", "r²SCAN relaxation, 126 runs (176 atoms): 161 to 2,006 s each on 16 vCPUs (AMD EPYC, Intel Xeon).", "HSE06 single point, 3 runs (176 atoms): 823 to 1,023 s each on 16 vCPUs (AMD EPYC)."]}